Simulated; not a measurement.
{"formula": "PbBAsO5", "space_group": "P3_1", "property": "relaxed structure and formation energy", "method": {"name": "r²SCAN", "program": "dft", "known_error": "On oxides and halides in our tests, it missed measured formation enthalpies by 0.07 eV per atom and volumes by 1% on average. Its competing phases and elements may have used any of our builds. Put on one zero, their energies agreed within 0.13 meV per atom in nine of ten, but about one magnetic run in fifty ended in another state."}, "notes": ["A learned potential took the relaxation's first steps, and DFT finished it. No distortion of lower symmetry was looked for, except any that an order of spins or orbitals brings, so the crystal may be unstable against one.", "The values with spin–orbit coupling rest on a further run, with no atom moved. All the others leave it out. In our tests on four compounds of Pb, formation energies lay 0.12 eV per atom below measured enthalpies on average without the coupling, and 0.03 below with it.", "The hull is built from a list of measured and predicted phases of these elements, in the same method. Most of those were relaxed by a learned potential and then loosely by DFT, which in a few left the potential's cell as it was.", "Without spin–orbit coupling, which lowers free atoms of Tl, Pb, Bi and Po, the cohesive energy is too high.", "A label such as O1 counts that element's sites, in the structure's order.", "Our list of phases has no other structure of this formula, so none was compared.", "The gap in r²SCAN is typically 20 to 30% too narrow, by our tests.", "With spin–orbit coupling a gap in r²SCAN is usually too narrow, so it needn't be nearer the real one than the gap without."], "structure": {"cell": {"a": 7.157, "c": 6.932}, "sites": [["Pb", "3a", 0.0029, 0.3994, 0], ["B", "3a", 0.1064, 0.0932, 0.3545], ["As", "3a", 0.0042, 0.4066, 0.4994], ["O", "3a", 0.0533, 0.0079, 0.548], ["O", "3a", 0.1321, 0.3174, 0.3435], ["O", "3a", 0.1634, 0.5879, 0.6609], ["O", "3a", 0.337, 0.1538, 0.3082], ["O", "3a", 0.5326, 0.3954, 0.6831]], "relaxed_in": "r²SCAN", "before_relaxation": {"source": "a calculated one from the Materials Project", "space_group": "P3_1", "cell": {"a": 7.266, "c": 7.012}, "sites": [["Pb", "3a", 0.0016, 0.3977, 0], ["B", "3a", 0.1056, 0.0934, 0.3555], ["As", "3a", 0.0018, 0.4051, 0.5003], ["O", "3a", 0.0494, 0.0064, 0.5473], ["O", "3a", 0.1343, 0.3179, 0.3451], ["O", "3a", 0.1566, 0.5911, 0.6627], ["O", "3a", 0.3355, 0.1532, 0.3137], ["O", "3a", 0.5393, 0.3983, 0.6786]]}}, "values": {"formation_energy_eV_per_atom": -1.789, "energy_above_hull_meV_per_atom": 3, "cohesive_energy_eV_per_atom": 5.05, "band_gap_eV": 4.29, "gap_is_direct": false, "least_direct_gap_eV": 4.55, "density_g_per_cm3": 6.04, "volume_Å3_per_atom": 12.81, "magnetic_order": "none", "formation_energy_with_spin_orbit_eV_per_atom": -1.741, "band_gap_with_spin_orbit_eV": 3.98, "least_direct_gap_with_spin_orbit_eV": 4.22, "dimensions_of_bonding": 3, "is_polar": true, "nearest_neighbours_Å": {"B–O": 1.44, "As–O": 1.65, "Pb–O": 2.51}, "neighbours": {"Pb": "9 O at 2.51 to 2.93 Å [1 more O at 3.42 Å]", "B": "4 O (2 at 1.44 and 2 at 1.52 Å)", "As": "4 O (1 at 1.65, 1 at 1.66 and 2 at 1.73 Å) [AsO₄ tetrahedron, angles 102 to 119°]", "O1": "2 B at 1.44 Å (131° apart) and 1 Pb at 2.63 Å", "O2 and O4": "1 B at 1.52 Å, 1 As at 1.73 Å (B–O–As 123°) and 2 Pb at 2.72 to 2.93 Å", "O3 and O5": "1 As at 1.65 to 1.66 Å and 2 Pb at 2.51 to 2.76 Å"}, "lowest_mixture_of_other_formulas": [{"formula": "PbAs2O6", "space_group": "P-31m", "share_of_atoms": 0.422, "formation_energy_eV_per_atom": -1.393, "structure_is_from": "the Materials Project"}, {"formula": "PbB4O7", "space_group": "Pmn2_1", "share_of_atoms": 0.375, "formation_energy_eV_per_atom": -2.424, "structure_is_from": "the Materials Project"}, {"formula": "Pb3(AsO4)2", "space_group": "P2_1/c", "share_of_atoms": 0.203, "formation_energy_eV_per_atom": -1.453, "structure_is_from": "the Materials Project"}], "energy_above_that_mixture_meV_per_atom": 3}, "measured": ["Measured on PbBAsO5 (phase not stated): density 6.098 g/cm³ (single crystal, X-ray density)."], "notes_on_the_results": {"notes": ["Through its 9 O, Pb shares edges with 4 Pb, 2 B and 2 As, and corners with 2 B and 4 As. Through its 4 O, B shares edges with 2 Pb, and corners with 2 Pb, 2 B (B–O–B 131°) and 2 As. Through its 4 O, As shares edges with 2 Pb, and corners with 4 Pb and 2 B.", "The formation energy is relative to fcc Pb, α-rhombohedral B, black As (not its usual form) and O₂ molecules.", "The relaxed crystal is itself among the listed phases, one from the Materials Project, and the Materials Project or the COD lists a sample in its space group.", "No moments survive from a start with parallel spins.", "The band gap is indirect, from a point near k = (0.33, 0.33, 0.04) to L. The least direct gap lies at a point near k = (0.47, 0.01, 0.43). Here k is in the reciprocal axes of the conventional cell."]}, "run_times": {"relaxation_and_ground_state": ["r²SCAN single point, 2 runs (24 atoms): 11 s (150 k-points) and 15 s (4×4×4 k-mesh, spin-polarised) on 16 vCPUs (AMD EPYC).", "r²SCAN single point (24 atoms, 3×3×3 k-mesh): 13 s on 4 vCPUs (AMD EPYC).", "r²SCAN relaxation (24 atoms, 4×4×4 k-mesh, 6 steps): 12 s on 16 vCPUs (AMD EPYC).", "r²SCAN single point with band energies, 3 runs (24 atoms, 4×4×4 k-mesh): from 10 s (bands at 15 k-points) to 21 s (bands at 39 k-points) on 16 vCPUs (AMD EPYC), summing to 51 s.", "r²SCAN+SOC single point with band energies, 2 runs (24 atoms, 3×3×3 k-mesh): 26 s (bands at 11 k-points) and 26 s (with a search for the band edges over many further k-points) on 16 vCPUs (AMD EPYC).", "Together these used 38 vCPU-minutes."]}}